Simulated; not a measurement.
{"material": "amorphous Lu₀.₇Y₀.₃O₁.₅ on GaN", "family": "amorphous insulators on GaN and silicon carbide", "design": {"channel": "GaN", "host": "Lu", "guest": "Y", "share": 0.3, "nitrogen": 0}, "what": "one periodic stack of amorphous Lu₀.₇Y₀.₃O₁.₅ and GaN(0001), with two interfaces", "formula": "Ga120Lu28Y12H18N120O69", "method": "Quenched from the melt with the learned potential PET-MAD, and partly relaxed in r²SCAN with the channel's inner planes held. The barriers use this stack's line-up, HSE06 edges for the channel, and dielectric-dependent PBE0 edges for the vibrating glass. The channel is two mirrored halves, whose backs are capped with hydrogen and face each other across a gap.", "check_against_measurements": {"summary": "Barriers for holes were compared with 18 photoemission values from three groups, mostly of simple oxides on GaN. A change of insulator within one group's values was 0.63 eV off, against 1.03 eV for predicting no change, but among the metal oxides alone it was hardly better than predicting no change. Barriers for electrons failed the same check (1.6 eV off, no better than no change), and oxynitrides, the interface's own dipole and the other properties are unchecked.", "properties": {"barrier for holes": {"bar": "missed, with an error in a change of 0.63 eV, where 0.5 was allowed and predicting no change gives 1.03", "least_change_taken_as_resolved": "0.65 eV"}}, "failed": {"barrier for electrons": "an error in a change of 1.63 eV, against a bar of 0.50 and 1.60 for predicting no change"}}, "known_limit": "Against 12 measured cases on GaN and SiC, ten of this method's conduction edges were within about 0.8 eV, as often high as low. MgO's was about 3 eV too low, and that of an oxide of Al and Ti 1.5 eV too high. So a change in the barrier for electrons between insulators was no better than predicting none.", "caveats": ["By our own rule, a cell is partly crystallised if its cations' strongest Bragg peak is over half a perfect crystal's. Glassy ones have 0.15 to 0.4 of it, and some lie between.", "The hybrid's gaps of these glasses can miss those of real films by about 2 eV either way. Silica's is 9.9 eV against a measured 8.9 (Afanas'ev and Stesmans, 2000), and MgO's barriers on GaN are 2.3 eV for holes and 0.1 for electrons, against a measured 1.2 and 2.8 (Supardan and colleagues, 2019)."], "quench_ps": 13.8, "partly_crystallised": false, "strongest_bragg_peak_of_the_cations": 0.384, "barriers_ev": {"electrons": 1.896, "holes": 0.703}, "r2scan_gap_at_one_k_point_ev": 2.305, "largest_force_left_ev_angstrom": 0.132, "structure_from_learned_potential": {"lattice_angstrom": [[9.567, 5.524, 0.0], [-9.567, 5.524, 0.0], [0.0, 0.0, 45.216]], "sites_fractional": [["Ga", 0.0012, 0.5111, 0.6198], ["Ga", 0.1707, 0.8404, 0.6214], ["Ga", 0.998, 0.9966, 0.6211], ["Ga", 0.1603, 0.3373, 0.6224], ["Ga", 0.3304, 0.6656, 0.6185], ["Ga", 0.3353, 0.1679, 0.6194], ["Ga", 0.5015, 0.4947, 0.6204], ["Ga", 0.6598, 0.8263, 0.6222], ["Ga", 0.4968, 0.9969, 0.6221], ["Ga", 0.6759, 0.3293, 0.6188], ["Ga", 0.8294, 0.6627, 0.6211], ["Ga", 0.8316, 0.1653, 0.6122], ["N", 0.1685, 0.6727, 0.6051], ["N", 0.3366, 0.003, 0.6056], ["N", 0.1629, 0.1686, 0.6076], ["N", 0.3314, 0.4955, 0.6069], ["N", 0.4997, 0.8331, 0.6065], ["N", 0.5062, 0.3313, 0.6062], ["N", 0.6647, 0.6658, 0.6061], ["N", 0.8298, 0.9954, 0.6073], ["N", 0.6626, 0.1585, 0.6047], ["N", 0.8335, 0.5021, 0.6049], ["N", 0.9981, 0.8315, 0.6072], ["N", 0.9964, 0.3372, 0.6061], ["Ga", 0.1671, 0.6682, 0.5627], ["Ga", 0.3337, 0.9999, 0.563], ["Ga", 0.1662, 0.1671, 0.5638], ["Ga", 0.3334, 0.4992, 0.5634], ["Ga", 0.5004, 0.8339, 0.5634], ["Ga", 0.5008, 0.3333, 0.563], ["Ga", 0.6666, 0.6664, 0.5633], ["Ga", 0.8327, 0.9969, 0.5626], ["Ga", 0.6638, 0.1653, 0.5617], ["Ga", 0.8336, 0.5009, 0.5625], ["Ga", 0.0, 0.8324, 0.5636], ["Ga", 0.0019, 0.336, 0.5622], ["N", 0.0, 0.5, 0.5489], ["N", 0.1667, 0.8333, 0.5489], ["N", 0.0, 0.0, 0.5489], ["N", 0.1667, 0.3333, 0.5489], ["N", 0.3333, 0.6667, 0.5489], ["N", 0.3333, 0.1667, 0.5489], ["N", 0.5, 0.5, 0.5489], ["N", 0.6667, 0.8333, 0.5489], ["N", 0.5, 0.0, 0.5489], ["N", 0.6667, 0.3333, 0.5489], ["N", 0.8333, 0.6667, 0.5489], ["N", 0.8333, 0.1667, 0.5489], ["Ga", 0.0, 0.5, 0.5056], ["Ga", 0.1667, 0.8333, 0.5056], ["Ga", 0.0, 0.0, 0.5056], ["Ga", 0.1667, 0.3333, 0.5056], ["Ga", 0.3333, 0.6667, 0.5056], ["Ga", 0.3333, 0.1667, 0.5056], ["Ga", 0.5, 0.5, 0.5056], ["Ga", 0.6667, 0.8333, 0.5056], ["Ga", 0.5, 0.0, 0.5056], ["Ga", 0.6667, 0.3333, 0.5056], ["Ga", 0.8333, 0.6667, 0.5056], ["Ga", 0.8333, 0.1667, 0.5056], ["N", 0.1667, 0.6667, 0.4915], ["N", 0.3333, 1.0, 0.4915], ["N", 0.1667, 0.1667, 0.4915], ["N", 0.3333, 0.5, 0.4915], ["N", 0.5, 0.8333, 0.4915], ["N", 0.5, 0.3333, 0.4915], ["N", 0.6667, 0.6667, 0.4915], ["N", 0.8333, 1.0, 0.4915], ["N", 0.6667, 0.1667, 0.4915], ["N", 0.8333, 0.5, 0.4915], ["N", 0.0, 0.8333, 0.4915], ["N", 1.0, 0.3333, 0.4915], ["Ga", 0.1667, 0.6667, 0.4482], ["Ga", 0.3333, 1.0, 0.4482], ["Ga", 0.1667, 0.1667, 0.4482], ["Ga", 0.3333, 0.5, 0.4482], ["Ga", 0.5, 0.8333, 0.4482], ["Ga", 0.5, 0.3333, 0.4482], ["Ga", 0.6667, 0.6667, 0.4482], ["Ga", 0.8333, 1.0, 0.4482], ["Ga", 0.6667, 0.1667, 0.4482], ["Ga", 0.8333, 0.5, 0.4482], ["Ga", 0.0, 0.8333, 0.4482], ["Ga", 1.0, 0.3333, 0.4482], ["N", 0.0, 0.5, 0.4341], ["N", 0.1667, 0.8333, 0.4341], ["N", 0.0, 0.0, 0.4341], ["N", 0.1667, 0.3333, 0.4341], ["N", 0.3333, 0.6667, 0.4341], ["N", 0.3333, 0.1667, 0.4341], ["N", 0.5, 0.5, 0.4341], ["N", 0.6667, 0.8333, 0.4341], ["N", 0.5, 0.0, 0.4341], ["N", 0.6667, 0.3333, 0.4341], ["N", 0.8333, 0.6667, 0.4341], ["N", 0.8333, 0.1667, 0.4341], ["Ga", 0.0, 0.5, 0.3908], ["Ga", 0.1667, 0.8333, 0.3908], ["Ga", 0.0, 0.0, 0.3908], ["Ga", 0.1667, 0.3333, 0.3908], ["Ga", 0.3333, 0.6667, 0.3908], ["Ga", 0.3333, 0.1667, 0.3908], ["Ga", 0.5, 0.5, 0.3908], ["Ga", 0.6667, 0.8333, 0.3908], ["Ga", 0.5, 0.0, 0.3908], ["Ga", 0.6667, 0.3333, 0.3908], ["Ga", 0.8333, 0.6667, 0.3908], ["Ga", 0.8333, 0.1667, 0.3908], ["N", 0.1667, 0.6667, 0.3766], ["N", 0.3333, 1.0, 0.3766], ["N", 0.1667, 0.1667, 0.3766], ["N", 0.3333, 0.5, 0.3766], ["N", 0.5, 0.8333, 0.3766], ["N", 0.5, 0.3333, 0.3766], ["N", 0.6667, 0.6667, 0.3766], ["N", 0.8333, 1.0, 0.3766], ["N", 0.6667, 0.1667, 0.3766], ["N", 0.8333, 0.5, 0.3766], ["N", 0.0, 0.8333, 0.3766], ["N", 1.0, 0.3333, 0.3766], ["H", 0.3333, 1.0, 0.3541], ["H", 0.1667, 0.1667, 0.3541], ["H", 0.3333, 0.5, 0.3541], ["H", 0.5, 0.8333, 0.3541], ["H", 0.6667, 0.6667, 0.3541], ["H", 0.6667, 0.1667, 0.3541], ["H", 0.8333, 0.5, 0.3541], ["H", 0.0, 0.8333, 0.3541], ["H", 1.0, 0.3333, 0.3541], ["Ga", 0.9983, 0.4961, 0.0004], ["Ga", 0.1712, 0.8385, 0.9994], ["Ga", 0.9967, 0.9921, 0.9993], ["Ga", 0.1653, 0.3291, 0.9969], ["Ga", 0.3343, 0.6661, 0.0071], ["Ga", 0.3357, 0.1704, 0.0013], ["Ga", 0.5084, 0.5076, 0.9987], ["Ga", 0.6679, 0.8374, 0.9975], ["Ga", 0.5012, 0.0057, 1.0], ["Ga", 0.6675, 0.3333, 0.0078], ["Ga", 0.8349, 0.6668, 0.0004], ["Ga", 0.8401, 0.166, 0.9975], ["N", 0.1663, 0.6669, 0.0138], ["N", 0.3351, 0.0026, 0.0149], ["N", 0.1642, 0.1643, 0.0135], ["N", 0.3328, 0.4969, 0.0132], ["N", 0.5004, 0.8362, 0.0137], ["N", 0.5031, 0.3386, 0.0153], ["N", 0.6708, 0.6735, 0.0141], ["N", 0.8334, 0.0002, 0.014], ["N", 0.6737, 0.1681, 0.0142], ["N", 0.8346, 0.5001, 0.0154], ["N", 0.0035, 0.831, 0.0148], ["N", 0.003, 0.3323, 0.0135], ["Ga", 0.1652, 0.6672, 0.0579], ["Ga", 0.3332, 0.0001, 0.0576], ["Ga", 0.1653, 0.166, 0.0568], ["Ga", 0.3327, 0.4971, 0.0575], ["Ga", 0.5024, 0.8352, 0.0578], ["Ga", 0.499, 0.3341, 0.0585], ["Ga", 0.6675, 0.6682, 0.0569], ["Ga", 0.8336, 0.0, 0.0568], ["Ga", 0.6684, 0.1654, 0.058], ["Ga", 0.8349, 0.5018, 0.0586], ["Ga", 0.0006, 0.8337, 0.0574], ["Ga", 0.0004, 0.3322, 0.0567], ["N", 0.0, 0.5, 0.0716], ["N", 0.1667, 0.8333, 0.0716], ["N", 0.0, 0.0, 0.0716], ["N", 0.1667, 0.3333, 0.0716], ["N", 0.3333, 0.6667, 0.0716], ["N", 0.3333, 0.1667, 0.0716], ["N", 0.5, 0.5, 0.0716], ["N", 0.6667, 0.8333, 0.0716], ["N", 0.5, 0.0, 0.0716], ["N", 0.6667, 0.3333, 0.0716], ["N", 0.8333, 0.6667, 0.0716], ["N", 0.8333, 0.1667, 0.0716], ["Ga", 0.0, 0.5, 0.1149], ["Ga", 0.1667, 0.8333, 0.1149], ["Ga", 0.0, 0.0, 0.1149], ["Ga", 0.1667, 0.3333, 0.1149], ["Ga", 0.3333, 0.6667, 0.1149], ["Ga", 0.3333, 0.1667, 0.1149], ["Ga", 0.5, 0.5, 0.1149], ["Ga", 0.6667, 0.8333, 0.1149], ["Ga", 0.5, 0.0, 0.1149], ["Ga", 0.6667, 0.3333, 0.1149], ["Ga", 0.8333, 0.6667, 0.1149], ["Ga", 0.8333, 0.1667, 0.1149], ["N", 0.1667, 0.6667, 0.129], ["N", 0.3333, 1.0, 0.129], ["N", 0.1667, 0.1667, 0.129], ["N", 0.3333, 0.5, 0.129], ["N", 0.5, 0.8333, 0.129], ["N", 0.5, 0.3333, 0.129], ["N", 0.6667, 0.6667, 0.129], ["N", 0.8333, 1.0, 0.129], ["N", 0.6667, 0.1667, 0.129], ["N", 0.8333, 0.5, 0.129], ["N", 0.0, 0.8333, 0.129], ["N", 1.0, 0.3333, 0.129], ["Ga", 0.1667, 0.6667, 0.1723], ["Ga", 0.3333, 1.0, 0.1723], ["Ga", 0.1667, 0.1667, 0.1723], ["Ga", 0.3333, 0.5, 0.1723], ["Ga", 0.5, 0.8333, 0.1723], ["Ga", 0.5, 0.3333, 0.1723], ["Ga", 0.6667, 0.6667, 0.1723], ["Ga", 0.8333, 1.0, 0.1723], ["Ga", 0.6667, 0.1667, 0.1723], ["Ga", 0.8333, 0.5, 0.1723], ["Ga", 0.0, 0.8333, 0.1723], ["Ga", 1.0, 0.3333, 0.1723], ["N", 0.0, 0.5, 0.1865], ["N", 0.1667, 0.8333, 0.1865], ["N", 0.0, 0.0, 0.1865], ["N", 0.1667, 0.3333, 0.1865], ["N", 0.3333, 0.6667, 0.1865], ["N", 0.3333, 0.1667, 0.1865], ["N", 0.5, 0.5, 0.1865], ["N", 0.6667, 0.8333, 0.1865], ["N", 0.5, 0.0, 0.1865], ["N", 0.6667, 0.3333, 0.1865], ["N", 0.8333, 0.6667, 0.1865], ["N", 0.8333, 0.1667, 0.1865], ["Ga", 0.0, 0.5, 0.2298], ["Ga", 0.1667, 0.8333, 0.2298], ["Ga", 0.0, 0.0, 0.2298], ["Ga", 0.1667, 0.3333, 0.2298], ["Ga", 0.3333, 0.6667, 0.2298], ["Ga", 0.3333, 0.1667, 0.2298], ["Ga", 0.5, 0.5, 0.2298], ["Ga", 0.6667, 0.8333, 0.2298], ["Ga", 0.5, 0.0, 0.2298], ["Ga", 0.6667, 0.3333, 0.2298], ["Ga", 0.8333, 0.6667, 0.2298], ["Ga", 0.8333, 0.1667, 0.2298], ["N", 0.1667, 0.6667, 0.2439], ["N", 0.3333, 1.0, 0.2439], ["N", 0.1667, 0.1667, 0.2439], ["N", 0.3333, 0.5, 0.2439], ["N", 0.5, 0.8333, 0.2439], ["N", 0.5, 0.3333, 0.2439], ["N", 0.6667, 0.6667, 0.2439], ["N", 0.8333, 1.0, 0.2439], ["N", 0.6667, 0.1667, 0.2439], ["N", 0.8333, 0.5, 0.2439], ["N", 0.0, 0.8333, 0.2439], ["N", 1.0, 0.3333, 0.2439], ["H", 0.3333, 1.0, 0.2665], ["H", 0.1667, 0.1667, 0.2665], ["H", 0.3333, 0.5, 0.2665], ["H", 0.5, 0.8333, 0.2665], ["H", 0.6667, 0.6667, 0.2665], ["H", 0.6667, 0.1667, 0.2665], ["H", 0.8333, 0.5, 0.2665], ["H", 0.0, 0.8333, 0.2665], ["H", 1.0, 0.3333, 0.2665], ["Lu", 0.5531, 0.6959, 0.7502], ["Y", 0.9742, 0.5902, 0.7461], ["O", 0.033, 0.4978, 0.8372], ["Y", 0.1787, 0.4715, 0.8705], ["O", 0.225, 0.1163, 0.7184], ["Lu", 0.1909, 0.7018, 0.6846], ["O", 0.5141, 0.0412, 0.9608], ["O", 0.3575, 0.1937, 0.9618], ["O", 0.4905, 0.2976, 0.898], ["Lu", 0.4569, 0.6177, 0.6832], ["O", 0.2099, 0.3493, 0.8354], ["O", 0.0752, 0.4943, 0.7775], ["Y", 0.3692, 0.3605, 0.9331], ["O", 0.5365, 0.2983, 0.7727], ["O", 0.1432, 0.7828, 0.7762], ["O", 0.6485, 0.8099, 0.6635], ["O", 0.1603, 0.7852, 0.8426], ["O", 0.1037, 0.0691, 0.8408], ["O", 0.9273, 0.7331, 0.9023], ["O", 0.8835, 0.6935, 0.8199], ["O", 0.35, 0.4325, 0.8872], ["Lu", 0.6669, 0.4362, 0.682], ["O", 0.0205, 0.542, 0.6593], ["O", 0.1869, 0.8438, 0.9584], ["Lu", 0.2024, 0.4548, 0.7491], ["O", 0.1612, 0.3138, 0.9557], ["Y", 0.4378, 0.148, 0.8078], ["O", 0.3034, 0.3745, 0.7791], ["O", 0.9256, 0.1834, 0.8193], ["O", 0.8048, 0.643, 0.6616], ["Lu", 0.1155, 0.9338, 0.7459], ["Lu", 0.6445, 0.8216, 0.8704], ["Lu", 0.9342, 0.3605, 0.6867], ["O", 0.3604, 0.6547, 0.7756], ["Lu", 0.9464, 0.101, 0.8605], ["O", 0.5165, 0.5235, 0.9595], ["Lu", 0.9002, 0.3509, 0.8035], ["O", 0.1996, 0.8694, 0.6611], ["O", 0.6647, 0.8817, 0.7775], ["Lu", 0.4078, 0.516, 0.8155], ["O", 0.51, 0.4836, 0.6609], ["Lu", 0.1966, 0.6574, 0.8091], ["O", 0.5289, 0.0411, 0.7269], ["Lu", 0.294, 0.2233, 0.8668], ["O", 0.8242, 0.9706, 0.9009], ["O", 0.4405, 0.951, 0.801], ["Lu", 0.1195, 0.1958, 0.7981], ["O", 0.7339, 0.4597, 0.8592], ["Lu", 0.8515, 0.8138, 0.6885], ["O", 0.7412, 0.2223, 0.9078], ["Lu", 0.0169, 0.6742, 0.9364], ["O", 0.1168, 0.3242, 0.6628], ["Lu", 0.6502, 0.02, 0.9315], ["O", 0.4702, 0.3605, 0.8322], ["O", 0.327, 0.1717, 0.6596], ["O", 0.343, 0.6649, 0.8439], ["O", 0.773, 0.1722, 0.7712], ["Lu", 0.7836, 0.7767, 0.9332], ["Lu", 0.7652, 0.7855, 0.8037], ["Y", 0.6747, 0.0324, 0.8114], ["Lu", 0.385, 0.2983, 0.7444], ["O", 0.0603, 0.2288, 0.7523], ["O", 0.8191, 0.1472, 0.7067], ["Lu", 0.6812, 0.4664, 0.809], ["Lu", 0.0273, 0.1186, 0.9308], ["O", 0.3238, 0.6572, 0.659], ["Y", 0.0874, 0.8919, 0.8142], ["O", 0.3851, 0.0884, 0.8543], ["O", 0.6043, 0.9915, 0.8579], ["O", 0.7325, 0.8532, 0.7208], ["Y", 0.6733, 0.2606, 0.743], ["O", 0.6083, 0.591, 0.7831], ["O", 0.4412, 0.9456, 0.9054], ["O", 0.9588, 0.9459, 0.7788], ["O", 0.5175, 0.2779, 0.7109], ["O", 0.948, 0.7615, 0.7235], ["O", 0.817, 0.4322, 0.7135], ["O", 0.969, 0.9546, 0.9597], ["Y", 0.3361, 0.0302, 0.9329], ["O", 0.8424, 0.6549, 0.9605], ["Y", 0.3766, 0.8867, 0.8604], ["O", 0.4504, 0.7647, 0.7163], ["Lu", 0.1591, 0.1711, 0.6794], ["O", 0.729, 0.3204, 0.6572], ["O", 0.2009, 0.1235, 0.9088], ["Lu", 0.3796, 0.0555, 0.6917], ["O", 0.9826, 0.4913, 0.9605], ["O", 0.407, 0.4927, 0.7239], ["O", 0.6024, 0.6506, 0.8402], ["O", 0.0481, 0.547, 0.9005], ["Lu", 0.8504, 0.0563, 0.7488], ["Lu", 0.6258, 0.9605, 0.6949], ["O", 0.987, 0.9919, 0.6626], ["Y", 0.3841, 0.8613, 0.7541], ["O", 0.5097, 0.0065, 0.6627], ["Lu", 0.5739, 0.5023, 0.8755], ["O", 0.6635, 0.8575, 0.9575], ["O", 0.6727, 0.2431, 0.8221], ["O", 0.6255, 0.6744, 0.9018], ["O", 0.0322, 0.2669, 0.8942], ["O", 0.8537, 0.1643, 0.9564], ["O", 0.1008, 0.5225, 0.7161], ["Lu", 0.9388, 0.3464, 0.9258], ["O", 0.8143, 0.4547, 0.7763], ["Y", 0.6178, 0.2275, 0.8723], ["Y", 0.9526, 0.6233, 0.8643], ["O", 0.7887, 0.9249, 0.837], ["O", 0.2462, 0.8673, 0.7202], ["O", 0.2415, 0.0844, 0.7834]]}, "structure_after_r2scan": {"lattice_angstrom": [[9.567, 5.524, 0.0], [-9.567, 5.524, 0.0], [0.0, 0.0, 45.216]], "sites_fractional": [["Ga", 0.0014, 0.511, 0.6202], ["Ga", 0.1711, 0.8396, 0.6218], ["Ga", 0.9982, 0.9963, 0.6213], ["Ga", 0.1587, 0.336, 0.6224], ["Ga", 0.3304, 0.6647, 0.6186], ["Ga", 0.3345, 0.1673, 0.6198], ["Ga", 0.5012, 0.4943, 0.6206], ["Ga", 0.66, 0.8265, 0.6223], ["Ga", 0.4967, 0.9968, 0.6222], ["Ga", 0.6757, 0.3287, 0.619], ["Ga", 0.829, 0.6623, 0.6215], ["Ga", 0.832, 0.166, 0.6129], ["N", 0.1688, 0.6724, 0.6053], ["N", 0.3362, 0.0028, 0.6058], ["N", 0.1626, 0.168, 0.6076], ["N", 0.331, 0.4945, 0.6069], ["N", 0.4995, 0.8328, 0.6066], ["N", 0.5057, 0.3307, 0.6063], ["N", 0.6646, 0.6656, 0.6062], ["N", 0.8303, 0.9961, 0.6074], ["N", 0.6627, 0.1583, 0.6047], ["N", 0.8334, 0.5021, 0.6051], ["N", 0.9982, 0.8311, 0.6075], ["N", 0.9964, 0.3378, 0.606], ["Ga", 0.1672, 0.6683, 0.5629], ["Ga", 0.3337, 1.0, 0.5633], ["Ga", 0.1662, 0.1671, 0.5639], ["Ga", 0.3333, 0.499, 0.5636], ["Ga", 0.5003, 0.8339, 0.5636], ["Ga", 0.5007, 0.3331, 0.5633], ["Ga", 0.6666, 0.6664, 0.5635], ["Ga", 0.8327, 0.997, 0.5629], ["Ga", 0.6638, 0.1652, 0.5619], ["Ga", 0.8337, 0.5012, 0.5628], ["Ga", 1.0, 0.8322, 0.564], ["Ga", 0.0017, 0.3361, 0.5625], ["N", 0.0, 0.5, 0.5489], ["N", 0.1667, 0.8333, 0.5489], ["N", 0.0, 0.0, 0.5489], ["N", 0.1667, 0.3333, 0.5489], ["N", 0.3333, 0.6667, 0.5489], ["N", 0.3333, 0.1667, 0.5489], ["N", 0.5, 0.5, 0.5489], ["N", 0.6667, 0.8333, 0.5489], ["N", 0.5, 0.0, 0.5489], ["N", 0.6667, 0.3333, 0.5489], ["N", 0.8333, 0.6667, 0.5489], ["N", 0.8333, 0.1667, 0.5489], ["Ga", 0.0, 0.5, 0.5056], ["Ga", 0.1667, 0.8333, 0.5056], ["Ga", 0.0, 0.0, 0.5056], ["Ga", 0.1667, 0.3333, 0.5056], ["Ga", 0.3333, 0.6667, 0.5056], ["Ga", 0.3333, 0.1667, 0.5056], ["Ga", 0.5, 0.5, 0.5056], ["Ga", 0.6667, 0.8333, 0.5056], ["Ga", 0.5, 0.0, 0.5056], ["Ga", 0.6667, 0.3333, 0.5056], ["Ga", 0.8333, 0.6667, 0.5056], ["Ga", 0.8333, 0.1667, 0.5056], ["N", 0.1667, 0.6667, 0.4915], ["N", 0.3333, 1.0, 0.4915], ["N", 0.1667, 0.1667, 0.4915], ["N", 0.3333, 0.5, 0.4915], ["N", 0.5, 0.8333, 0.4915], ["N", 0.5, 0.3333, 0.4915], ["N", 0.6667, 0.6667, 0.4915], ["N", 0.8333, 1.0, 0.4915], ["N", 0.6667, 0.1667, 0.4915], ["N", 0.8333, 0.5, 0.4915], ["N", 0.0, 0.8333, 0.4915], ["N", 1.0, 0.3333, 0.4915], ["Ga", 0.1667, 0.6667, 0.4482], ["Ga", 0.3333, 1.0, 0.4482], ["Ga", 0.1667, 0.1667, 0.4482], ["Ga", 0.3333, 0.5, 0.4482], ["Ga", 0.5, 0.8333, 0.4482], ["Ga", 0.5, 0.3333, 0.4482], ["Ga", 0.6667, 0.6667, 0.4482], ["Ga", 0.8333, 1.0, 0.4482], ["Ga", 0.6667, 0.1667, 0.4482], ["Ga", 0.8333, 0.5, 0.4482], ["Ga", 0.0, 0.8333, 0.4482], ["Ga", 1.0, 0.3333, 0.4482], ["N", 0.0, 0.5, 0.4341], ["N", 0.1667, 0.8333, 0.4341], ["N", 0.0, 0.0, 0.4341], ["N", 0.1667, 0.3333, 0.4341], ["N", 0.3333, 0.6667, 0.4341], ["N", 0.3333, 0.1667, 0.4341], ["N", 0.5, 0.5, 0.4341], ["N", 0.6667, 0.8333, 0.4341], ["N", 0.5, 0.0, 0.4341], ["N", 0.6667, 0.3333, 0.4341], ["N", 0.8333, 0.6667, 0.4341], ["N", 0.8333, 0.1667, 0.4341], ["Ga", 0.0, 0.5, 0.3908], ["Ga", 0.1667, 0.8333, 0.3908], ["Ga", 0.0, 0.0, 0.3908], ["Ga", 0.1667, 0.3333, 0.3908], ["Ga", 0.3333, 0.6667, 0.3908], ["Ga", 0.3333, 0.1667, 0.3908], ["Ga", 0.5, 0.5, 0.3908], ["Ga", 0.6667, 0.8333, 0.3908], ["Ga", 0.5, 0.0, 0.3908], ["Ga", 0.6667, 0.3333, 0.3908], ["Ga", 0.8333, 0.6667, 0.3908], ["Ga", 0.8333, 0.1667, 0.3908], ["N", 0.1667, 0.6667, 0.3766], ["N", 0.3333, 1.0, 0.3766], ["N", 0.1667, 0.1667, 0.3766], ["N", 0.3333, 0.5, 0.3766], ["N", 0.5, 0.8333, 0.3766], ["N", 0.5, 0.3333, 0.3766], ["N", 0.6667, 0.6667, 0.3766], ["N", 0.8333, 1.0, 0.3766], ["N", 0.6667, 0.1667, 0.3766], ["N", 0.8333, 0.5, 0.3766], ["N", 0.0, 0.8333, 0.3766], ["N", 1.0, 0.3333, 0.3766], ["H", 0.3333, 1.0, 0.3541], ["H", 0.1667, 0.1667, 0.3541], ["H", 0.3333, 0.5, 0.3541], ["H", 0.5, 0.8333, 0.3541], ["H", 0.6667, 0.6667, 0.3541], ["H", 0.6667, 0.1667, 0.3541], ["H", 0.8333, 0.5, 0.3541], ["H", 0.0, 0.8333, 0.3541], ["H", 1.0, 0.3333, 0.3541], ["Ga", 0.9974, 0.4956, 0.0003], ["Ga", 0.1705, 0.8386, 0.9992], ["Ga", 0.9955, 0.9917, 0.9992], ["Ga", 0.1644, 0.3284, 0.9969], ["Ga", 0.3339, 0.6661, 0.0066], ["Ga", 0.335, 0.1701, 0.0011], ["Ga", 0.5073, 0.5072, 0.9987], ["Ga", 0.6671, 0.8369, 0.9977], ["Ga", 0.5005, 0.0056, 0.9996], ["Ga", 0.6667, 0.3332, 0.0071], ["Ga", 0.8339, 0.6664, 0.0001], ["Ga", 0.8389, 0.1657, 0.9974], ["N", 0.1659, 0.6669, 0.0137], ["N", 0.3346, 0.0024, 0.0148], ["N", 0.1635, 0.1637, 0.0136], ["N", 0.3319, 0.4969, 0.0134], ["N", 0.4997, 0.8362, 0.0138], ["N", 0.5027, 0.3383, 0.0153], ["N", 0.6702, 0.6731, 0.0142], ["N", 0.8329, 0.0003, 0.014], ["N", 0.6729, 0.1683, 0.0141], ["N", 0.8339, 0.4998, 0.0153], ["N", 0.0028, 0.8307, 0.0147], ["N", 0.0022, 0.3321, 0.0135], ["Ga", 0.1652, 0.6672, 0.0576], ["Ga", 0.3331, 0.0001, 0.0573], ["Ga", 0.1651, 0.1658, 0.0566], ["Ga", 0.3324, 0.4971, 0.0573], ["Ga", 0.5022, 0.8353, 0.0575], ["Ga", 0.4991, 0.3341, 0.0582], ["Ga", 0.6675, 0.6683, 0.0568], ["Ga", 0.8335, 0.0001, 0.0566], ["Ga", 0.6685, 0.1656, 0.0576], ["Ga", 0.8345, 0.5017, 0.0583], ["Ga", 0.0005, 0.8337, 0.0571], ["Ga", 0.0003, 0.3321, 0.0565], ["N", 0.0, 0.5, 0.0716], ["N", 0.1667, 0.8333, 0.0716], ["N", 0.0, 0.0, 0.0716], ["N", 0.1667, 0.3333, 0.0716], ["N", 0.3333, 0.6667, 0.0716], ["N", 0.3333, 0.1667, 0.0716], ["N", 0.5, 0.5, 0.0716], ["N", 0.6667, 0.8333, 0.0716], ["N", 0.5, 0.0, 0.0716], ["N", 0.6667, 0.3333, 0.0716], ["N", 0.8333, 0.6667, 0.0716], ["N", 0.8333, 0.1667, 0.0716], ["Ga", 0.0, 0.5, 0.1149], ["Ga", 0.1667, 0.8333, 0.1149], ["Ga", 0.0, 0.0, 0.1149], ["Ga", 0.1667, 0.3333, 0.1149], ["Ga", 0.3333, 0.6667, 0.1149], ["Ga", 0.3333, 0.1667, 0.1149], ["Ga", 0.5, 0.5, 0.1149], ["Ga", 0.6667, 0.8333, 0.1149], ["Ga", 0.5, 0.0, 0.1149], ["Ga", 0.6667, 0.3333, 0.1149], ["Ga", 0.8333, 0.6667, 0.1149], ["Ga", 0.8333, 0.1667, 0.1149], ["N", 0.1667, 0.6667, 0.129], ["N", 0.3333, 1.0, 0.129], ["N", 0.1667, 0.1667, 0.129], ["N", 0.3333, 0.5, 0.129], ["N", 0.5, 0.8333, 0.129], ["N", 0.5, 0.3333, 0.129], ["N", 0.6667, 0.6667, 0.129], ["N", 0.8333, 1.0, 0.129], ["N", 0.6667, 0.1667, 0.129], ["N", 0.8333, 0.5, 0.129], ["N", 0.0, 0.8333, 0.129], ["N", 1.0, 0.3333, 0.129], ["Ga", 0.1667, 0.6667, 0.1723], ["Ga", 0.3333, 1.0, 0.1723], ["Ga", 0.1667, 0.1667, 0.1723], ["Ga", 0.3333, 0.5, 0.1723], ["Ga", 0.5, 0.8333, 0.1723], ["Ga", 0.5, 0.3333, 0.1723], ["Ga", 0.6667, 0.6667, 0.1723], ["Ga", 0.8333, 1.0, 0.1723], ["Ga", 0.6667, 0.1667, 0.1723], ["Ga", 0.8333, 0.5, 0.1723], ["Ga", 0.0, 0.8333, 0.1723], ["Ga", 1.0, 0.3333, 0.1723], ["N", 0.0, 0.5, 0.1865], ["N", 0.1667, 0.8333, 0.1865], ["N", 0.0, 0.0, 0.1865], ["N", 0.1667, 0.3333, 0.1865], ["N", 0.3333, 0.6667, 0.1865], ["N", 0.3333, 0.1667, 0.1865], ["N", 0.5, 0.5, 0.1865], ["N", 0.6667, 0.8333, 0.1865], ["N", 0.5, 0.0, 0.1865], ["N", 0.6667, 0.3333, 0.1865], ["N", 0.8333, 0.6667, 0.1865], ["N", 0.8333, 0.1667, 0.1865], ["Ga", 0.0, 0.5, 0.2298], ["Ga", 0.1667, 0.8333, 0.2298], ["Ga", 0.0, 0.0, 0.2298], ["Ga", 0.1667, 0.3333, 0.2298], ["Ga", 0.3333, 0.6667, 0.2298], ["Ga", 0.3333, 0.1667, 0.2298], ["Ga", 0.5, 0.5, 0.2298], ["Ga", 0.6667, 0.8333, 0.2298], ["Ga", 0.5, 0.0, 0.2298], ["Ga", 0.6667, 0.3333, 0.2298], ["Ga", 0.8333, 0.6667, 0.2298], ["Ga", 0.8333, 0.1667, 0.2298], ["N", 0.1667, 0.6667, 0.2439], ["N", 0.3333, 1.0, 0.2439], ["N", 0.1667, 0.1667, 0.2439], ["N", 0.3333, 0.5, 0.2439], ["N", 0.5, 0.8333, 0.2439], ["N", 0.5, 0.3333, 0.2439], ["N", 0.6667, 0.6667, 0.2439], ["N", 0.8333, 1.0, 0.2439], ["N", 0.6667, 0.1667, 0.2439], ["N", 0.8333, 0.5, 0.2439], ["N", 0.0, 0.8333, 0.2439], ["N", 1.0, 0.3333, 0.2439], ["H", 0.3333, 1.0, 0.2665], ["H", 0.1667, 0.1667, 0.2665], ["H", 0.3333, 0.5, 0.2665], ["H", 0.5, 0.8333, 0.2665], ["H", 0.6667, 0.6667, 0.2665], ["H", 0.6667, 0.1667, 0.2665], ["H", 0.8333, 0.5, 0.2665], ["H", 0.0, 0.8333, 0.2665], ["H", 1.0, 0.3333, 0.2665], ["Lu", 0.5501, 0.6956, 0.7506], ["Y", 0.9723, 0.5904, 0.7466], ["O", 0.0313, 0.4976, 0.8374], ["Y", 0.1766, 0.4711, 0.8708], ["O", 0.2239, 0.115, 0.7189], ["Lu", 0.1944, 0.6999, 0.6853], ["O", 0.5135, 0.041, 0.9606], ["O", 0.3578, 0.1931, 0.9619], ["O", 0.4866, 0.2941, 0.8987], ["Lu", 0.4614, 0.6209, 0.6834], ["O", 0.2068, 0.349, 0.8357], ["O", 0.073, 0.495, 0.7777], ["Y", 0.3664, 0.3588, 0.9331], ["O", 0.5335, 0.2962, 0.7728], ["O", 0.1409, 0.7833, 0.7768], ["O", 0.6502, 0.812, 0.6635], ["O", 0.1561, 0.7839, 0.8431], ["O", 0.0972, 0.0672, 0.8416], ["O", 0.9262, 0.7335, 0.9024], ["O", 0.8793, 0.6928, 0.8202], ["O", 0.3464, 0.4307, 0.8876], ["Lu", 0.6664, 0.4344, 0.6824], ["O", 0.022, 0.5418, 0.6596], ["O", 0.1868, 0.8452, 0.9583], ["Lu", 0.2005, 0.4544, 0.7494], ["O", 0.1594, 0.311, 0.9561], ["Y", 0.4342, 0.1492, 0.8083], ["O", 0.3006, 0.3725, 0.7794], ["O", 0.9205, 0.1814, 0.8198], ["O", 0.8039, 0.6431, 0.662], ["Lu", 0.113, 0.9334, 0.7468], ["Lu", 0.6304, 0.8164, 0.8702], ["Lu", 0.9334, 0.3599, 0.6871], ["O", 0.358, 0.6542, 0.776], ["Lu", 0.9384, 0.0976, 0.8608], ["O", 0.5125, 0.5221, 0.9597], ["Lu", 0.8979, 0.3504, 0.8038], ["O", 0.2019, 0.8666, 0.6613], ["O", 0.66, 0.8817, 0.7776], ["Lu", 0.4041, 0.5149, 0.8157], ["O", 0.5092, 0.4825, 0.661], ["Lu", 0.1953, 0.6583, 0.8094], ["O", 0.5267, 0.0405, 0.7271], ["Lu", 0.2887, 0.2216, 0.8668], ["O", 0.814, 0.9684, 0.9018], ["O", 0.4354, 0.9511, 0.8014], ["Lu", 0.1158, 0.194, 0.7982], ["O", 0.7313, 0.4584, 0.8595], ["Lu", 0.8503, 0.8146, 0.6889], ["O", 0.7314, 0.219, 0.9084], ["Lu", 0.0156, 0.6743, 0.9364], ["O", 0.1076, 0.3187, 0.6624], ["Lu", 0.6472, 0.0159, 0.9308], ["O", 0.4667, 0.3589, 0.8327], ["O", 0.3226, 0.1692, 0.6599], ["O", 0.3425, 0.6665, 0.8447], ["O", 0.7705, 0.1711, 0.7713], ["Lu", 0.7808, 0.7763, 0.9326], ["Lu", 0.761, 0.7856, 0.8042], ["Y", 0.6694, 0.0325, 0.8116], ["Lu", 0.3834, 0.2982, 0.7446], ["O", 0.0567, 0.2286, 0.7526], ["O", 0.8191, 0.1455, 0.7068], ["Lu", 0.6794, 0.4671, 0.8094], ["Lu", 0.0236, 0.1185, 0.9307], ["O", 0.3244, 0.6536, 0.659], ["Y", 0.083, 0.8907, 0.8152], ["O", 0.3796, 0.0866, 0.8549], ["O", 0.5994, 0.9957, 0.8584], ["O", 0.7271, 0.8508, 0.7209], ["Y", 0.6714, 0.2604, 0.7434], ["O", 0.6048, 0.5904, 0.7831], ["O", 0.4345, 0.9348, 0.9062], ["O", 0.955, 0.947, 0.7795], ["O", 0.516, 0.2767, 0.7109], ["O", 0.9446, 0.7624, 0.7243], ["O", 0.8163, 0.4331, 0.7138], ["O", 0.9661, 0.9544, 0.9597], ["Y", 0.3366, 0.0321, 0.9322], ["O", 0.8398, 0.6543, 0.9604], ["Y", 0.3717, 0.8856, 0.8608], ["O", 0.4458, 0.7638, 0.7162], ["Lu", 0.157, 0.172, 0.6804], ["O", 0.7296, 0.3204, 0.6573], ["O", 0.1981, 0.1239, 0.9094], ["Lu", 0.3763, 0.0529, 0.6923], ["O", 0.9808, 0.4907, 0.9606], ["O", 0.4049, 0.4923, 0.724], ["O", 0.5993, 0.6474, 0.8404], ["O", 0.0444, 0.5459, 0.9006], ["Lu", 0.848, 0.0546, 0.7492], ["Lu", 0.6232, 0.9608, 0.6955], ["O", 0.9877, 0.9916, 0.6629], ["Y", 0.3826, 0.8616, 0.7547], ["O", 0.509, 0.0066, 0.6627], ["Lu", 0.5711, 0.5005, 0.876], ["O", 0.66, 0.8551, 0.9579], ["O", 0.6695, 0.2438, 0.8219], ["O", 0.6199, 0.6731, 0.902], ["O", 0.0264, 0.2657, 0.8944], ["O", 0.8506, 0.1636, 0.9564], ["O", 0.0977, 0.5203, 0.7164], ["Lu", 0.9302, 0.3447, 0.9254], ["O", 0.8114, 0.4542, 0.7764], ["Y", 0.6134, 0.226, 0.872], ["Y", 0.9495, 0.6211, 0.8644], ["O", 0.7786, 0.9225, 0.8376], ["O", 0.2429, 0.8657, 0.7208], ["O", 0.2363, 0.0821, 0.7844]]}, "definitions": "The barrier for holes is the channel's valence edge less the insulator's, and that for electrons is the insulator's conduction edge less the channel's. By our own rule, the glass's valence edge passes over one filled level for every 20 anions, which in oxides usually puts it 0.2 to 0.7 eV under the highest, and with nitrogen can put it further. Its conduction edge passes over up to as many empty levels that are spread over fewer than ten atoms.", "run_times": ["r²SCAN and HSE06 on the channel's crystal (4 atoms): 11 s on 16 vCPUs (Intel Xeon).", "melt, quench and vibrations of the glass with PET-MAD, 6 runs (100 atoms): 1,653 to 2,223 s each on 4 vCPUs (AMD EPYC).", "r²SCAN relaxation of the glass in the DFT code, 6 runs (100 atoms): 306 to 898 s each on 16 vCPUs (AMD EPYC, Intel Xeon).", "levels of the glass in the DFT code, once with HSE06 and twice with dielectric-dependent PBE0, 6 runs (100 atoms): 467 to 978 s each on 16 vCPUs (AMD EPYC, Intel Xeon).", "melt and quench of the insulator on the channel with PET-MAD, 10 runs (277 atoms): 701 to 1,663 s each on 16 vCPUs (AMD EPYC, Intel Xeon).", "r²SCAN relaxation of the stack in the DFT code, 10 runs (367 atoms): 334 to 920 s each on 16 vCPUs (AMD EPYC, Intel Xeon)."]}